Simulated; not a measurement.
{"layers_of": "CH3C", "formula": "C2H3", "series": "Only the coverage changes.", "face": "Ir(100)", "about": "Part of a network of reactions for the thermal atomic layer deposition of Ir on itself. The slab was cut from the crystal at rev-vdW-DF2's lattice (a = 3.859 Å), and is 7.7 Å thick, with its lowest 60% of atoms held. In rev-vdW-DF2 its surface energy is 22% above that of the lowest face that was tried, (111). In rev-vdW-DF2's tests of this slab with Cl, CO and an adatom, a finer k-mesh than the energies' moved an energy of adsorption by up to 0.009 eV (0.5%), a wider cell (where the site was the same) by 0.02 eV (0.9%), and more held layers by 0.06 eV (3.3%), where the percentages are of those energies' mean size. This face is as it was cut. A real clean Ir(100) takes on a denser, nearly hexagonal top layer, which many adsorbates undo, and which wasn't calculated.", "method": "Plane-wave PAW DFT in our DFT code. rev-vdW-DF2 made the structures and vibrations, from starts that learned potentials proposed, and r²SCAN+rVV10, optB88-vdW and RPBE are single points on those structures. optB88-vdW is close kin to rev-vdW-DF2, so their agreement shows little. RPBE has no dispersion, so it binds large fragments too weakly, to the slab and to each other. A star marks what is adsorbed. Energies are electronic, with no zero-point energy unless they say so. PET-MAD ran with D3 dispersion. The slab is Ir80, with its lowest 48 atoms held, in a cell of 1.19 nm² by 25 Å, with a dipole correction. Its k-mesh is 2×2 shifted for structures and 3×3 shifted for energies, which are extrapolated from a Gaussian smearing of 0.2 eV. Each energy had a search for lower electronic states. rev-vdW-DF2's also tested for a magnet, and the other methods have spin only where it found one. Each layer is the lowest that was found with every copy whole and touching the slab, and with no atom of the slab over about 1.8 Å from its site. It has to repeat with the cell, so an order that doesn't fit is missed. Copies may not come within bonding distance, of about 1.25 single bonds, except by metal, Si or B atoms, or as bare P. Nothing here tests a layer against breaking up, or against a compound of the film.", "known_errors": ["Against 9 binding energies of H, O and small molecules on Ru, Rh and Ir, derived from measurements, the mean absolute error was 0.33 eV (29% of the mean size) in rev-vdW-DF2, 0.49 (43%) in r²SCAN+rVV10, 0.33 (29%) in optB88-vdW and 0.29 (25%) in RPBE. In rev-vdW-DF2, all of them were too strong. RPBE's error is mostly that of NH₃ and two alkanes, which it binds too weakly or not at all. In rev-vdW-DF2, 7 differences between them of over 0.2 eV (0.61 on average) were 25% off, and 100% had the right sign. So rev-vdW-DF2 missed our pass mark (0.2 eV and 25%, with differences under 50% off and 85% right in sign). Trends between faces are barely tested. No measured case had a halogen, a precursor or a large ligand, or was on Mo or a compound.", "Against the 7 densest layers seen in vacuum on Ru and Rh, the mean absolute error was 0.10 of a layer (17% of the mean size) in rev-vdW-DF2, 0.14 (23%) in r²SCAN+rVV10, 0.10 (17%) in optB88-vdW and 0.08 (14%) in RPBE. Ours end where one more molecule binds by under 30 kT, partly at assumed temperatures, and Cl's and Br's were 56% and 31% too dense in rev-vdW-DF2, though slow sticking may limit the measured ones. Against 2 measured falls of binding with coverage on Ru, the mean absolute error was 0.18 eV (41% of the mean size) in rev-vdW-DF2, 0.15 (34%) in r²SCAN+rVV10, 0.18 (40%) in optB88-vdW and 0.07 (16%) in RPBE. So rev-vdW-DF2 met our pass mark (20% in the layers, and 0.2 eV and 50% in the falls). No measured case was of a large ligand, or on Mo or a compound.", "For 42 random fragments and faces, a search twice as long from another seed differed by 0.010 eV a copy on average over 216 counts (4% of their mean change with coverage), and 0.24 at worst, where no atom of the slab had moved by over 0.8 Å. Where one had, it was 0.037 eV a copy on average over 69 counts (11% of their mean change with coverage), and 0.23 at worst.", "In 54 random cases with no spin in the narrower cells, VASP's r²SCAN+rVV10 gave the changes in a copy's mean energy with coverage within 0.011 eV of this program's on average (2.4% of their mean size), and 0.05 eV at worst."], "search": "At each count the learned potential PET-MAD began 48 to 96 relaxations, of ordered and random arrangements and of changes to the lowest. Another learned potential also ranked the lowest, with short anneals. DFT relaxed up to 4 of each count, and a lower one may exist.", "reaction": "2 CH4(g) → CH3C* + 2.5 H2(g)", "how_to_read": "A further copy's energy is the mean for those added since the row before. Structures have z from the clean slab's highest atom, and leave out H. Distances between copies leave out H. Only the last listed copy vibrates, with everything else still, and it needn't be a typical one.", "clean_face_in_rev-vdW-DF2": {"sides_Å": [[10.91, 0.0], [0.0, 10.91]], "repeats_of_its_smallest_cell": 16, "work_function_eV": 5.81, "highest_atoms_Å": "Ir 1.36 1.36 -1.82; Ir 1.36 4.09 -1.82; Ir 1.36 6.82 -1.82; Ir 1.36 9.55 -1.82; Ir 4.09 1.36 -1.82; Ir 4.09 4.09 -1.82; Ir 4.09 6.82 -1.82; Ir 4.09 9.55 -1.82; Ir 6.82 1.36 -1.82; Ir 6.82 4.09 -1.82; Ir 6.82 6.82 -1.82; Ir 6.82 9.55 -1.82; Ir 9.55 1.36 -1.82; Ir 9.55 4.09 -1.82; Ir 9.55 6.82 -1.82; Ir 9.55 9.55 -1.82; Ir 0.00 0.00 0.00; Ir 0.00 2.73 0.00; Ir 0.00 5.46 0.00; Ir 0.00 8.19 0.00; Ir 2.73 0.00 0.00; Ir 2.73 2.73 0.00; Ir 2.73 5.46 0.00; Ir 2.73 8.19 0.00; Ir 5.46 0.00 0.00; Ir 5.46 2.73 0.00; Ir 5.46 5.46 0.00; Ir 5.46 8.19 0.00; Ir 8.19 0.00 0.00; Ir 8.19 2.73 0.00; Ir 8.18 5.46 0.00; Ir 8.19 8.19 0.00"}, "layers": [{"copies": 1, "per_nm²": 0.8, "each_further_copy_eV": {"rev-vdW-DF2": 0.6, "r²SCAN+rVV10": 0.63, "optB88-vdW": 0.69, "RPBE": 1.32, "range": "0.72 eV, 89% of their mean size (0.09 eV without RPBE)", "signs": "agree"}, "in_rev-vdW-DF2": {"copies_by_their_bonds": {"C to 4 Ir": 1}, "bonds_to_the_slab_Å": {"C–Ir": "2.17 to 2.18"}, "mean_bader_charge_e": -0.32, "work_function_eV": 5.44, "largest_move_of_a_slab_atom_Å": 0.06, "the_last_copy's_wavenumbers_cm-1": "28 157 158 345 347 353 968 969 1019 1336 1400 1402 2922 2990 2991", "structure_Å": "C 6.83 9.55 1.11; C 6.82 9.56 2.62"}}, {"copies": 4, "per_nm²": 3.4, "each_further_copy_eV": {"rev-vdW-DF2": 0.61, "r²SCAN+rVV10": 0.63, "optB88-vdW": 0.7, "RPBE": 1.33, "range": "0.72 eV, 88% of their mean size (0.09 eV without RPBE)", "signs": "agree"}, "mean_of_all_copies_eV": {"rev-vdW-DF2": 0.61, "r²SCAN+rVV10": 0.63, "optB88-vdW": 0.7, "RPBE": 1.33}, "in_rev-vdW-DF2": {"copies_by_their_bonds": {"C to 4 Ir": 4}, "bonds_to_the_slab_Å": {"C–Ir": "2.17 to 2.19"}, "to_the_nearest_other_copy_Å": "5.45", "mean_bader_charge_e": -0.36, "work_function_eV": 4.63, "largest_move_of_a_slab_atom_Å": 0.05, "the_last_copy's_wavenumbers_cm-1": "47 157 159 344 350 355 970 972 1024 1331 1403 1403 2913 2980 2981", "structure_Å": "C 9.56 4.09 1.11; C 9.55 4.09 2.63; C 6.82 9.56 1.11; C 6.82 9.55 2.63; C 4.09 4.08 1.11; C 4.09 4.09 2.63; C 1.37 9.54 1.11; C 1.37 9.55 2.63"}}, {"copies": 6, "per_nm²": 5.0, "each_further_copy_eV": {"rev-vdW-DF2": 0.88, "r²SCAN+rVV10": 0.99, "optB88-vdW": 0.93, "RPBE": 1.73, "range": "0.85 eV, 75% of their mean size (0.11 eV without RPBE)", "signs": "agree"}, "mean_of_all_copies_eV": {"rev-vdW-DF2": 0.7, "r²SCAN+rVV10": 0.75, "optB88-vdW": 0.77, "RPBE": 1.47}, "in_rev-vdW-DF2": {"copies_by_their_bonds": {"C to 4 Ir": 6}, "bonds_to_the_slab_Å": {"C–Ir": "2.17 to 2.21"}, "to_the_nearest_other_copy_Å": "3.84 to 3.85", "mean_bader_charge_e": -0.37, "work_function_eV": 4.3, "largest_move_of_a_slab_atom_Å": 0.09, "the_last_copy's_wavenumbers_cm-1": "61 180 192 337 349 352 968 973 1013 1328 1407 1409 2916 2980 2983", "structure_Å": "C 6.82 1.37 1.13; C 6.87 1.37 2.64; C 1.37 1.36 1.13; C 1.32 1.36 2.64; C 1.37 6.82 1.13; C 1.32 6.82 2.64; C 6.82 6.82 1.13; C 6.87 6.83 2.64; C 4.08 4.09 1.14; C 4.06 4.08 2.66; C 4.11 9.56 1.14; C 4.13 9.56 2.66"}}, {"copies": 8, "per_nm²": 6.7, "each_further_copy_eV": {"rev-vdW-DF2": 0.92, "r²SCAN+rVV10": 1.03, "optB88-vdW": 0.96, "RPBE": 1.8, "range": "0.88 eV, 75% of their mean size (0.11 eV without RPBE)", "signs": "agree"}, "mean_of_all_copies_eV": {"rev-vdW-DF2": 0.75, "r²SCAN+rVV10": 0.82, "optB88-vdW": 0.82, "RPBE": 1.55}, "in_rev-vdW-DF2": {"copies_by_their_bonds": {"C to 4 Ir": 8}, "bonds_to_the_slab_Å": {"C–Ir": "2.18 to 2.22"}, "to_the_nearest_other_copy_Å": "3.86", "mean_bader_charge_e": -0.38, "work_function_eV": 4.06, "largest_move_of_a_slab_atom_Å": 0.09, "the_last_copy's_wavenumbers_cm-1": "106 190 209 333 346 350 969 970 1011 1324 1411 1414 2912 2973 2981", "structure_Å": "C 4.07 4.10 1.14; C 4.05 4.11 2.66; C 9.53 9.56 1.14; C 9.51 9.57 2.66; C -1.35 4.09 1.14; C -1.32 4.08 2.66; C 6.81 1.38 1.14; C 6.80 1.41 2.66; C 6.83 6.80 1.14; C 6.84 6.78 2.66; C 4.11 9.54 1.14; C 4.14 9.53 2.66; C 1.37 1.35 1.14; C 1.38 1.32 2.66; C 1.36 6.84 1.14; C 1.35 6.86 2.66"}}, {"copies": 9, "per_nm²": 7.6, "each_further_copy_eV": {"rev-vdW-DF2": 2.14, "r²SCAN+rVV10": 2.19, "optB88-vdW": 2.08, "RPBE": 3.23, "range": "1.15 eV, 48% of their mean size (0.11 eV without RPBE)", "signs": "agree"}, "mean_of_all_copies_eV": {"rev-vdW-DF2": 0.91, "r²SCAN+rVV10": 0.97, "optB88-vdW": 0.96, "RPBE": 1.74}, "in_rev-vdW-DF2": {"copies_by_their_bonds": {"C to 4 Ir": 7, "C to 2 Ir": 2}, "bonds_to_the_slab_Å": {"C–Ir": "1.93 to 2.35"}, "to_the_nearest_other_copy_Å": "2.84 to 3.76", "mean_bader_charge_e": -0.34, "work_function_eV": 3.77, "largest_move_of_a_slab_atom_Å": 0.22, "the_last_copy_is_bonded": "C to 4 Ir", "the_last_copy's_wavenumbers_cm-1": "73 194 213 339 348 359 970 971 1019 1325 1408 1409 2920 2979 2989", "structure_Å": "C 6.68 6.82 1.17; C 6.52 6.85 2.68; C 9.55 5.59 1.51; C 9.55 5.84 2.97; C 4.11 9.57 1.13; C 4.13 9.61 2.65; C 9.55 9.57 1.14; C 9.55 9.59 2.65; C 9.55 2.75 1.51; C 9.54 2.70 2.99; C 1.52 6.81 1.17; C 1.68 6.83 2.68; C 6.71 1.35 1.16; C 6.62 1.29 2.68; C 1.48 1.35 1.16; C 1.58 1.31 2.68; C 4.07 4.09 1.14; C 4.04 4.10 2.66"}}, {"copies": 10, "per_nm²": 8.4, "each_further_copy_eV": {"rev-vdW-DF2": 2.3, "r²SCAN+rVV10": 2.4, "optB88-vdW": 2.32, "RPBE": 3.51, "range": "1.21 eV, 46% of their mean size (0.10 eV without RPBE)", "signs": "agree"}, "mean_of_all_copies_eV": {"rev-vdW-DF2": 1.05, "r²SCAN+rVV10": 1.12, "optB88-vdW": 1.1, "RPBE": 1.91}, "in_rev-vdW-DF2": {"copies_by_their_bonds": {"C to 4 Ir": 8, "C to 2 Ir": 2}, "bonds_to_the_slab_Å": {"C–Ir": "1.92 to 2.47"}, "to_the_nearest_other_copy_Å": "3.02 to 3.16", "mean_bader_charge_e": -0.33, "work_function_eV": 3.58, "largest_move_of_a_slab_atom_Å": 0.35, "the_last_copy_is_bonded": "C to 2 Ir", "the_last_copy's_wavenumbers_cm-1": "170 244 291 376 426 566 905 990 1136 1308 1394 1413 2934 2986 3025", "structure_Å": "C 3.92 9.55 1.16; C 3.77 9.55 2.66; C 9.43 1.13 1.23; C 9.53 1.01 2.73; C 9.61 4.26 1.21; C 9.71 4.38 2.71; C 3.95 4.09 1.17; C 3.79 4.12 2.67; C 1.54 1.37 1.16; C 1.68 1.37 2.66; C 1.50 6.83 1.17; C 1.66 6.79 2.67; C 6.76 6.65 1.21; C 6.66 6.53 2.71; C 6.93 9.77 1.23; C 6.83 9.90 2.72; C 9.63 8.25 1.56; C 9.76 8.25 3.04; C 6.74 2.66 1.56; C 6.61 2.67 3.04"}}, {"copies": 12, "per_nm²": 10.1, "each_further_copy_eV": {"rev-vdW-DF2": 2.45, "r²SCAN+rVV10": 2.5, "optB88-vdW": 2.46, "RPBE": 3.64, "range": "1.19 eV, 43% of their mean size (0.05 eV without RPBE)", "signs": "agree"}, "mean_of_all_copies_eV": {"rev-vdW-DF2": 1.28, "r²SCAN+rVV10": 1.35, "optB88-vdW": 1.32, "RPBE": 2.2}, "in_rev-vdW-DF2": {"copies_by_their_bonds": {"C to 4 Ir": 8, "C to 2 Ir": 4}, "bonds_to_the_slab_Å": {"C–Ir": "1.93 to 2.25"}, "to_the_nearest_other_copy_Å": "3.13 to 3.16", "mean_bader_charge_e": -0.32, "work_function_eV": 3.17, "largest_move_of_a_slab_atom_Å": 0.31, "the_last_copy_is_bonded": "C to 4 Ir", "the_last_copy's_wavenumbers_cm-1": "260 275 336 346 389 414 968 971 1053 1321 1440 1450 2976 3049 3075", "structure_Å": "C 8.18 6.82 1.62; C 8.23 6.82 3.11; C 8.18 1.37 1.62; C 8.23 1.37 3.11; C 4.31 1.37 1.21; C 4.53 1.38 2.70; C 4.31 6.82 1.21; C 4.53 6.83 2.70; C 9.77 4.09 1.21; C 9.99 4.08 2.70; C 2.72 4.09 1.62; C 2.77 4.09 3.11; C 6.64 9.55 1.21; C 6.51 9.54 2.71; C 1.18 6.82 1.21; C 1.05 6.83 2.71; C 1.18 1.37 1.21; C 1.05 1.38 2.71; C 9.77 9.55 1.21; C 9.99 9.54 2.70; C 2.72 9.55 1.62; C 2.77 9.55 3.11; C 6.64 4.09 1.21; C 6.51 4.08 2.71"}}, {"copies": 13, "per_nm²": 10.9, "each_further_copy_eV": {"rev-vdW-DF2": 5.31, "r²SCAN+rVV10": 5.46, "optB88-vdW": 5.4, "RPBE": 6.85, "range": "1.54 eV, 27% of their mean size (0.15 eV without RPBE)", "signs": "agree"}, "mean_of_all_copies_eV": {"rev-vdW-DF2": 1.59, "r²SCAN+rVV10": 1.66, "optB88-vdW": 1.64, "RPBE": 2.56}, "in_rev-vdW-DF2": {"copies_by_their_bonds": {"C to 4 Ir": 6, "C to 2 Ir": 5, "C to 3 Ir": 2}, "bonds_to_the_slab_Å": {"C–Ir": "1.92 to 2.31"}, "to_the_nearest_other_copy_Å": "2.67 to 3.12", "mean_bader_charge_e": -0.31, "work_function_eV": 3.02, "largest_move_of_a_slab_atom_Å": 0.39, "the_last_copy_is_bonded": "C to 4 Ir", "the_last_copy's_wavenumbers_cm-1": "247 285 338 354 376 459 941 953 1046 1307 1423 1442 2951 2999 3047", "structure_Å": "C 1.43 6.98 1.19; C 1.45 7.03 2.68; C 6.76 7.00 1.19; C 6.73 7.12 2.68; C 8.24 9.59 1.58; C 8.21 9.60 3.07; C 0.00 9.58 1.59; C 0.13 9.54 3.06; C 4.10 2.84 1.58; C 4.12 3.06 3.05; C 6.98 3.99 1.26; C 7.17 3.87 2.75; C 9.55 5.73 1.58; C 9.52 6.08 3.02; C 1.23 4.00 1.25; C 1.06 3.90 2.74; C 9.54 1.57 1.25; C 9.52 1.80 2.73; C 6.43 0.97 1.34; C 6.29 0.80 2.82; C 4.09 5.62 1.59; C 4.11 5.94 3.04; C 1.74 1.00 1.34; C 1.82 0.91 2.83; C 4.08 9.52 1.13; C 4.05 9.57 2.63"}}, {"copies": 14, "per_nm²": 11.8, "each_further_copy_eV": {"rev-vdW-DF2": 6.36, "r²SCAN+rVV10": 6.52, "optB88-vdW": 6.54, "RPBE": 7.89, "range": "1.53 eV, 22% of their mean size (0.18 eV without RPBE)", "signs": "agree"}, "mean_of_all_copies_eV": {"rev-vdW-DF2": 1.93, "r²SCAN+rVV10": 2.01, "optB88-vdW": 1.99, "RPBE": 2.94}, "in_rev-vdW-DF2": {"copies_by_their_bonds": {"C to 4 Ir": 6, "C to 2 Ir": 6, "C to 3 Ir": 2}, "bonds_to_the_slab_Å": {"C–Ir": "1.91 to 2.29"}, "to_the_nearest_other_copy_Å": "2.69 to 2.95", "mean_bader_charge_e": -0.3, "work_function_eV": 2.86, "largest_move_of_a_slab_atom_Å": 0.43, "the_last_copy_is_bonded": "C to 3 Ir", "the_last_copy's_wavenumbers_cm-1": "273 355 372 408 451 564 936 952 1080 1313 1438 1464 2960 3012 3152", "structure_Å": "C 9.65 9.37 1.19; C 9.83 9.17 2.67; C 4.12 6.83 1.19; C 4.19 6.82 2.68; C 4.01 9.53 1.24; C 3.86 9.49 2.72; C 4.05 4.12 1.19; C 3.71 4.14 2.65; C 1.32 10.90 1.62; C 1.29 10.84 3.11; C 1.10 3.69 1.31; C 1.00 3.56 2.80; C 6.90 8.18 1.47; C 7.18 8.21 2.92; C 6.83 5.49 1.63; C 6.67 5.49 3.11; C 9.60 1.50 1.18; C 9.73 1.63 2.66; C 4.05 1.40 1.25; C 4.16 1.47 2.75; C 6.89 2.78 1.47; C 7.13 2.83 2.92; C 6.80 10.93 1.62; C 6.75 10.94 3.11; C 9.69 5.45 1.69; C 9.71 5.44 3.19; C 1.17 7.14 1.28; C 1.16 7.16 2.78"}}, {"copies": 16, "per_nm²": 13.4, "mean_of_all_copies_eV": {"rev-vdW-DF2": 2.55, "r²SCAN+rVV10": 2.65, "optB88-vdW": 2.61, "RPBE": 3.61}, "in_rev-vdW-DF2": {"copies_by_their_bonds": {"C to 3 Ir": 8, "C to 4 Ir": 4, "C to 2 Ir": 4}, "bonds_to_the_slab_Å": {"C–Ir": "1.92 to 2.18"}, "to_the_nearest_other_copy_Å": "2.64 to 2.73", "mean_bader_charge_e": -0.3, "work_function_eV": 2.89, "largest_move_of_a_slab_atom_Å": 1.44, "the_last_copy_is_bonded": "C to 2 Ir", "the_last_copy's_wavenumbers_cm-1": "354 361 459 511 562 618 891 953 1008 1336 1447 1476 3052 3136 3228", "structure_Å": "C 1.42 6.82 1.13; C 1.28 6.90 2.60; C 9.54 5.46 1.27; C 9.46 5.27 2.71; C 9.54 10.92 1.27; C 9.46 10.72 2.71; C 7.02 9.55 1.63; C 7.02 9.63 3.15; C 1.42 9.55 1.14; C 1.49 9.63 2.61; C 6.95 6.82 1.47; C 6.74 6.89 2.92; C 7.02 4.10 1.63; C 7.02 4.18 3.15; C 1.42 4.10 1.14; C 1.49 4.17 2.61; C 1.42 1.36 1.13; C 1.28 1.44 2.60; C 6.95 1.37 1.47; C 6.74 1.43 2.92; C 9.61 2.62 1.61; C 9.71 2.51 3.11; C 4.28 8.13 1.69; C 4.22 8.02 3.20; C 4.24 10.86 1.60; C 3.98 10.74 3.06; C 4.24 5.41 1.60; C 3.98 5.29 3.06; C 4.28 2.67 1.69; C 4.22 2.56 3.20; C 9.61 8.08 1.61; C 9.71 7.96 3.11"}}], "denser_layers": "The search stopped once further copies bound over 3.5 eV more weakly than a lone one on PET-MAD. Beyond 12 in the cell further copies bind over 3.5 eV more weakly than a lone one in rev-vdW-DF2, so those rows are forced packings. A real layer may saturate well before that, or take up more by rebuilding the face further.", "lower_structures": ["In rev-vdW-DF2, with 14 in the cell, a start in which two copies came within bonding distance ended 2.70 eV a cell lower, so that layer is at best metastable."], "whether_the_methods_agree_on_further_copies": {"margin_eV": 0.05, "on_each_member's_sign": {"agree": 9, "disagree": 0}, "on_each_pair's_order": {"agree": 34, "disagree": 0, "too_close_to_tell": 2}}, "doubts": ["Some of these results are doubtful; see the notes after them."], "notes_on_the_results": {"doubts": ["With 16 in the cell, atoms of the slab move by up to 1.4 Å, which the listed structures don't show. So those energies include a lifting of atoms or a rebuilding of the face, which wasn't searched for itself. They can lie several eV a cell above the lowest, so no further copy's energy is listed between such a row and the next."]}, "run_times": ["a search for a fragment's layers with the learned potential PET-MAD (160 atoms): 4,118 s on 16 vCPUs (AMD EPYC).", "anneals by molecular dynamics, and relaxations with a learned potential, and not DFT, 10 runs (85 to 160 atoms): 97 to 129 s each on one shared H100.", "relaxations with a learned potential, and not DFT, 10 runs (85 to 160 atoms): 1 to 2 s each on one shared H100.", "rev-vdW-DF2 relaxation of a slab in our DFT code, 40 runs (80 to 160 atoms): 58 to 2,165 s each on 16 vCPUs (AMD EPYC, Intel Xeon).", "rev-vdW-DF2 single point on a slab in our DFT code, with a search for lower electronic states, 12 runs (80 to 160 atoms): 29 to 1,210 s each on 16 vCPUs (AMD EPYC, Intel Xeon).", "r²SCAN+rVV10 single point on a slab in our DFT code, with a search for lower electronic states, 11 runs (80 to 160 atoms): 193 to 743 s each on 16 vCPUs (AMD EPYC, Intel Xeon).", "optB88-vdW single point on a slab in our DFT code, with a search for lower electronic states, 11 runs (80 to 160 atoms): 49 to 384 s each on 16 vCPUs (AMD EPYC, Intel Xeon).", "RPBE single point on a slab in our DFT code, with a search for lower electronic states, 11 runs (80 to 160 atoms): 52 to 215 s each on 16 vCPUs (AMD EPYC, Intel Xeon).", "rev-vdW-DF2 force constants of an adsorbate by finite differences in our DFT code, 10 runs (85 to 160 atoms): 682 to 3,335 s each on 16 vCPUs (AMD EPYC, Intel Xeon)."]}